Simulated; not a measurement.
{"formula": "CaAg12", "space_group": "I4/mmm", "property": "orbital make-up of the electronic states", "method": {"name": "r²SCAN, with Löwdin's projections of the states", "program": "our DFT code", "known_error": "In our tests on 61 crystals, our DFT code and VASP agreed within 0.05 eV on a centre and 1 point on a share nine times in ten, but another choice of orbitals often changes a share by 10 to 60% of itself, and typically moves a centre by 0.1 eV, or by 0.3 for an early metal's d and 0.7 for a metal's p."}, "notes": ["Our DFT code projects the states on free atoms' orbitals, made orthogonal by Löwdin's method, and our own script averages over energy, so counts and shares are approximate.", "A shell's centre is the mean energy of the middle 80% of its filled states, over all its element's atoms, and its marks are the means around their 10% and 90% points. Its count includes its share of the bonds, so a formally empty shell has one too.", "Energies are from the Fermi level, and states are counted down to −12 eV. A shell may have gaps between its marks, so its centre is a mean and needn't be a level. Weight in a distant band can pull a mark far out, and the centre too.", "Densities of states are of both spins, and are converged to about 5%, except beside narrow peaks and in dips. Those at the Fermi level are averaged over about 0.1 eV, so beside a steep edge they take in its tail.", "The empty d shell of Ca is projected on for the shares, and not for the counts.", "The d shell of Ca is wide enough to take in part of the neighbours' states, so its weight at the Fermi level can be too high."], "caution": "Some of these results are doubtful; see the notes after them.", "values": {"filled_shells": {"Ag 4d": {"electrons_per_atom": 9.9, "centre_eV": -4.78, "lower_mark_eV": -6.1, "upper_mark_eV": -3.5}}, "states_at_the_fermi_level_per_eV_per_atom": 0.31, "mean_states_per_eV_per_atom_in_ranges_from_the_fermi_level": {"−1.5 to 0 eV": 0.25, "−0.3 to 0 eV": 0.27, "0 to 0.3 eV": 0.3, "0 to 1.5 eV": 0.34}, "shares_at_the_fermi_level_percent": {"Ag 4d": 12, "Ca 3d": 10, "the rest": 78}, "states_at_the_fermi_level_per_eV_per_atom_of_its_element": {"Ca 3d": 0.39, "Ag 4d": 0.04}}, "structure": {"cell": {"a": 9.494, "c": 5.486}, "sites": [["Ca", "2a", 0, 0, 0], ["Ag", "8f", 0.25, 0.25, 0.25], ["Ag", "8i", 0.3521, 0, 0], ["Ag", "8j", 0.2833, 0.5, 0]], "relaxed_in": "r²SCAN", "starting_structure": "a calculated one from the Alexandria database"}, "ground_state": {"method": "r²SCAN", "program": "our DFT code", "energy_above_hull_meV_per_atom": 28, "magnetic_order": "none"}, "notes_on_the_results": {"notes": ["Within 1.5 eV of the Fermi level the density of states, per eV and atom and averaged over about 0.1 eV, is highest (0.44) at +1.40 eV. Within 1.5 eV of the Fermi level it is lowest (0.22) at −1.40 eV.", "The rest of the states lies in shells that aren't named, such as most elements' outer s, or in no orbital, as between the atoms. At the Fermi level it is so large that the named shells are a poor description. Most metals' empty p shells aren't projected on, so their neighbours' counts and shares take in part of that weight."]}, "run_times": {"this_property": ["Our DFT code, r²SCAN single point with density of states, 2 runs (13 atoms, 8×8×8 k-mesh, 14×14×14 k-mesh for the density of states): 57 to 81 s each on 16 vCPUs (Intel Xeon).", "Of these, the runs added for the analysis of the shells (methods run: r²SCAN) used 22 vCPU-minutes.", "Of these, the runs added for the analysis of the Fermi level (methods run: r²SCAN) used 15 vCPU-minutes.", "A calculation may also rest on runs that weren't added for it."]}}